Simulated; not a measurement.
{"formula": "CsTmMo2O8", "space_group": "P-3m1", "property": "electric field gradients and quadrupole couplings", "method": {"name": "r²SCAN", "program": "our DFT code", "known_error": "In our tests on 74 crystals, 83 quadrupole couplings of various elements lay typically 10% from the measured ones, and within 25% four times in five, though small ones can be far off."}, "notes": ["The gradients are for atoms at rest. Vzz is the tensor's principal value of largest size. A coupling is the size of eQVzz/h, for the isotope's tabulated quadrupole moment Q (Stone, IAEA, INDC(NDS)-0833, 2021). A site's number counts its element's sites in the structure's order.", "Any hyperfine field from the 4f moments of Tm is left out.", "The remaining notes are on the crystal's structure and ground state.", "Tm is calculated as trivalent, with its 4f electrons held in the core, so their moment and levels are left out. Its PAW file is pslibrary's, regenerated with an added f projector that was set by agreement with VASP.", "Tm's empty 4f level may really lie below the conduction band, and narrow the gap.", "The gap in r²SCAN is usually too narrow, unless a real 4f level lies inside it."], "structure": {"cell": {"a": 5.96, "c": 8.162}, "sites": [["Cs", "1a", 0, 0, 0], ["Tm", "1b", 0, 0, 0.5], ["Mo", "2d", "1/3", "2/3", 0.2682], ["O", "2d", "1/3", "2/3", 0.0572], ["O", "6i", 0.1698, 0.8302, 0.3375]], "relaxed_in": "r²SCAN", "starting_structure": "a calculated one from the Open Quantum Materials Database"}, "values": {"sites": {"Cs": {"Vzz_1e21_V_per_m2": -4.55, "asymmetry": 0.0, "isotope": "133Cs", "quadrupole_coupling_size_MHz": 0.377, "highest_NQR_line_MHz": 0.081}, "Tm": {"Vzz_1e21_V_per_m2": null}, "Mo": {"Vzz_1e21_V_per_m2": 1.92, "asymmetry": 0.0, "isotope": "95Mo", "quadrupole_coupling_size_MHz": 1.02, "highest_NQR_line_MHz": 0.307}, "O1": {"Vzz_1e21_V_per_m2": 0.49, "asymmetry": 0.0, "Vzz_axis": "along c (towards a neighbouring Mo)", "isotope": "17O", "quadrupole_coupling_size_MHz": 0.305, "highest_NQR_line_MHz": 0.092}, "O2": {"Vzz_1e21_V_per_m2": 2.38, "asymmetry": 0.49, "Vzz_axis": "towards a neighbouring Mo", "isotope": "17O", "quadrupole_coupling_size_MHz": 1.47, "highest_NQR_line_MHz": 0.424}}}, "ground_state": {"method": "r²SCAN", "program": "our DFT code", "energy_above_hull_meV_per_atom": 14, "magnetic_order_without_4f_moments": "none"}, "notes_on_the_results": {"notes": ["In 10²¹ V/m², Vzz comes out as −5.99 (asymmetry 0.00) at Tm. That isn't given as a value, since the 4f electrons are frozen as a round shell, which leaves out their own gradient.", "By Löwdin's projections, O1's p orbital along the axis of Vzz holds 1.53 electrons, and the two across it 1.59 each on average; O2's p orbital along the axis of Vzz holds 1.55 electrons, and the two across it 1.66 each on average. These counts move charge from anions to cations, so they compare only between sites with like neighbours, and to about 0.03 electron. In our tests an imbalance of under 0.2 electron followed the gradient poorly.", "The remaining notes are on the crystal's structure and ground state.", "The crystal lies 14 meV per atom above another structure of this formula, one from the Materials Project in space group P2/c."]}, "run_times": {"this_property": ["Our DFT code, r²SCAN single point with electric field gradients (12 atoms, 240 k-points): 12 s on 4 vCPUs (Intel Xeon).", "Our DFT code, r²SCAN single point (12 atoms, 240 k-points): 24 s on 4 vCPUs (Intel Xeon).", "Together these used 2.4 vCPU-minutes."]}}